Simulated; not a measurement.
{"formula": "MnRuBe4", "space_group": "F-43m", "property": "optical response and colour of a metal", "method": {"name": "r²SCAN", "program": "dft", "known_error": "In our tests on 21 metals, its reflectance near 633 nm missed the measured one by 4 percentage points in the median, but by 19 to 28 in copper, TiN and AuAl₂, and in an earlier test by 38 in VN."}, "notes": ["The spectrum is that of independent particles, without local fields or spin–orbit coupling. The free electrons' damping isn't calculated, but taken as 0.1 eV. The transitions between bands are smeared by 0.1 eV, and their lifetimes, which would smooth peaks and dips, are left out.", "A reflectance is a flat surface's at normal incidence, and the colour is that of its mirror reflection in daylight. They and ε are means over polarisations. The film is free-standing and has that mean ε, and the sunlight is AM1.5G. The sphere is far smaller than the wavelength, and a value for a range is a mean over photon energy.", "These are the figures of the magnetic order that is given, and can change much with that order. The plasma energy and colour can be far off if the moments are false.", "The lowest plasmon is taken as the first energy at which ε₁ rises through zero with an ε₂ under 2, or under 5 if that zero is sharp. The strongest peak of energy loss can lie far higher. Over 8 eV ε₁ often grazes zero, so the plasmon can be many eV wide, and another zero could have counted. Its energy hasn't been tested against measurement.", "The remaining notes are on the crystal's structure and ground state.", "r²SCAN can give a metal moments that are too large, or that the real one lacks, and can choose the wrong order."], "structure": {"cell": {"a": 6.078}, "sites": [["Mn", "4a", 0, 0, 0], ["Ru", "4c", 0.25, 0.25, 0.25], ["Be", "16e", 0.6247, 0.6247, 0.6247]], "relaxed_in": "r²SCAN", "starting_structure": "a calculated one from the Alexandria database"}, "values": {"unscreened_plasma_energy_of_free_electrons_eV": 3.84, "lowest_plasmon_eV": 21.28, "interband_onset_eV": null, "reflectance_percent": {"450 nm": 56, "550 nm": 58, "633 nm": 52, "650 nm": 52}, "permittivity_at_633_nm": {"ε1": 13, "ε2": 24}, "interband_ε2": {"0.5 eV": 44, "0.75 eV": 38, "1 eV": 29, "1.25 eV": 25, "1.5 eV": 17, "2 eV": 24, "3 eV": 20, "5 eV": 5.4}, "colour_CIELAB": {"L*": 80, "a*": -4, "b*": 0, "C*": 4}, "sunlight_absorbed_by_an_opaque_piece_percent": 45, "daylight_through_a_10_nm_film_percent": 14, "absorption_of_a_small_sphere_in_water_um2_per_um3": {"400 to 700 nm": 9.7, "700 to 1350 nm": 5.1}, "mean_interband_ε2_from_800_to_2500_nm": 30}, "ground_state": {"method": "r²SCAN", "program": "dft", "energy_above_hull_meV_per_atom": 0, "magnetic_order": "ferromagnetic"}, "notes_on_the_results": {"notes": ["The mean ε₁ first rises through zero at 0.88 eV, but with an ε₂ of 34 that is too damped to count as a plasmon. The lowest zero that is sharp, or has little loss, is the plasmon at 21.28 eV.", "Up to 8 eV, the mean ε₂ of the transitions between bands has local peaks of 45 at 0.5 eV and 32 at 2.2 eV. It is already over 1 at 0.3 eV, the lowest energy that is looked at, so no onset is given. A clear window, in which it stays under 1 just above the plasmon, is looked for only where the plasmon lies under 5 eV.", "Between 0.5 and 5 eV, a small sphere of it in water absorbs with its most prominent peak at 1.49 eV, where its cross-section for each volume is 7.3 μm² per μm³ and ε is 5.4 + 17i. By 5 eV that cross-section has risen further, to 98. The sphere's plasmon needs ε₁ near −3.5 and a small ε₂."]}, "run_times": {"this_property": ["r²SCAN single point with independent-particle optics (6 atoms, 12×12×12 k-mesh, 53 bands, k·p interpolation between the k-points, spin-polarised): 58 s on 4 vCPUs (Intel Xeon)."]}}